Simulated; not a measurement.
{"formula": "K2YUS4", "space_group": "P2/m", "property": "orbital make-up of the electronic states", "method": {"name": "r²SCAN+rVV10, with Löwdin's projections of the states", "program": "our DFT code", "known_error": "In our tests on 61 crystals, our DFT code and VASP agreed within 0.05 eV on a centre and 1 point on a share nine times in ten, but another choice of orbitals often changes a share by 10 to 60% of itself, and typically moves a centre by 0.1 eV, or by 0.3 for an early metal's d and 0.7 for a metal's p."}, "notes": ["Our DFT code projects the states on free atoms' orbitals, made orthogonal by Löwdin's method, and our own script averages over energy, so counts and shares are approximate.", "A shell's centre is the mean energy of the middle 80% of its filled states, over all its element's atoms, and its marks are the means around their 10% and 90% points. Its count includes its share of the bonds, so a formally empty shell has one too.", "Energies are from the Fermi level, and states are counted down to −12 eV, or −17 for K 3p, Y 4d, U 6d and S 3p. A shell may have gaps between its marks, so its centre is a mean and needn't be a level. Weight in a distant band can pull a mark far out, and the centre too.", "In reality the 5f states of U are much changed by spin–orbit coupling and by correlation, which are left out, so their figures are only a rough guide.", "Densities of states are of both spins, and are converged to about 5%, except beside narrow peaks and in dips. Those at the Fermi level are averaged over about 0.1 eV, so beside a steep edge they take in its tail.", "The empty d shell of K isn't projected on, though those of Ca, Sr and Ba are. So the other atoms' figures take in part of that weight, and can read up to about a fifth higher than they would beside one of those three.", "The rest of the states lies in shells that aren't named, such as most elements' outer s, or in no orbital, as between the atoms. Most metals' empty p shells aren't projected on, so their neighbours' counts and shares take in part of that weight.", "The d shells of Y and U are wide enough to take in part of the neighbours' states, so their weight in the filled states and at the Fermi level can be too high.", "The remaining notes are on the crystal's structure and ground state.", "A partly filled 5f shell has several states in r²SCAN, and a calculation can end in one that is up to 0.1 eV per atom above the lowest, with another gap and another ranking of the magnetic orders.", "The ground state's moments on uranium are the spins alone, without the orbital moments that spin–orbit coupling brings. The real moments on uranium, and their order, may be quite different, or they may vanish.", "r²SCAN puts the filled 5f levels of uranium too high and the empty ones too low, which can close a gap, and then makes its magnetic order unreliable.", "r²SCAN+rVV10 can give a metal moments that are too large, or that the real one lacks, and can choose the wrong order."], "caution": "The crystal's structure or ground state is in some doubt; see the notes after the results.", "structure": {"cell": {"a": 7.083, "b": 4.057, "c": 7.64, "beta": 107.84}, "sites": [["K", "1a", 0, 0, 0], ["K", "1e", 0.5, 0.5, 0], ["Y", "1f", 0, 0.5, 0.5], ["U", "1g", 0.5, 0, 0.5], ["S", "2m", 0.2308, 0, 0.7059], ["S", "2n", 0.2586, 0.5, 0.2924]], "relaxed_in": "r²SCAN+rVV10", "starting_structure": "a calculated one from the Alexandria database"}, "values": {"filled_shells": {"K 3p": {"electrons_per_atom": 6.0, "centre_eV": -15.34, "lower_mark_eV": -15.5, "upper_mark_eV": -15.0}, "Y 4d": {"electrons_per_atom": 1.7, "centre_eV": null, "lower_mark_eV": null, "upper_mark_eV": -3.0}, "U 6d": {"electrons_per_atom": 2.1, "centre_eV": null, "lower_mark_eV": null, "upper_mark_eV": -2.8}, "U 5f": {"electrons_per_atom": 3.1, "centre_eV": -0.93, "lower_mark_eV": -3.4, "upper_mark_eV": -0.5}, "S 3p": {"electrons_per_atom": 4.8, "centre_eV": -4.11, "lower_mark_eV": -5.2, "upper_mark_eV": -3.3}}, "states_at_the_fermi_level_per_eV_per_atom": 0.098, "mean_states_per_eV_per_atom_in_ranges_from_the_fermi_level": {"−1.5 to 0 eV": 0.25, "−0.3 to 0 eV": 0.081, "0 to 0.3 eV": 0.16, "0 to 1.5 eV": 0.69}, "shares_at_the_fermi_level_percent": {"U 5f": 34, "U 6d": 26, "Y 4d": 19, "S 3p": 11, "the rest": 10}, "states_at_the_fermi_level_per_eV_per_atom_of_its_element": {"Y 4d": 0.15, "U 6d": 0.2, "U 5f": 0.26, "S 3p": 0.021}}, "ground_state": {"method": "r²SCAN+rVV10", "program": "our DFT code", "energy_above_hull_meV_per_atom": 8, "magnetic_order": "ferromagnetic", "kind_of_order_is_decided_in_this_method": false}, "notes_on_the_results": {"notes": ["Part of Y 4d lies far down, among the s bands, which pull its lower mark down to −13.1 eV, and can pull its centre too, which comes out at −5.19 eV, so neither is given as a value.", "Part of U 6d lies far down, among the s bands, which pull its lower mark down to −13.8 eV, and can pull its centre too, which comes out at −5.76 eV, so neither is given as a value.", "Within 1.5 eV of the Fermi level the density of states, per eV and atom and averaged over about 0.1 eV, is highest (1.46) at the upper end of that range. Unaveraged, it is under 0.002, as in a gap or a very light band, from about −2.91 to −1.01 eV.", "The remaining notes are on the crystal's structure and ground state.", "The magnetic order is undecided, since the lowest states are too close to rank with confidence."]}, "run_times": {"this_property": ["Our DFT code, r²SCAN+rVV10 single point with density of states (8 atoms, 270 k-points, 1,440-point k-mesh for the density of states, spin-polarised): 2.2 min on 16 vCPUs (Intel Xeon)."]}}